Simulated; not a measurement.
{"formula": "RbCrSe2", "space_group": "R-3m", "property": "refractive index and optical absorption", "method": {"name": "r²SCAN+rVV10 by independent particles, moved to HSE06's gap, without excitons, local fields, phonons or spin–orbit coupling", "program": "dft", "known_error": "We have no test on magnets, and in our tests on 54 other crystals with direct gaps over 1.2 eV, it missed the refractive index measured below the gap by 3% on average."}, "notes": ["In a magnet one shift for all transitions is crude, and those within an ion's own shell, which colour many such crystals, are missing.", "HSE06 can open a false gap in a magnetic chalcogenide, pnictide or intermetallic compound of V, Cr, Fe, Co or Ni that is really a metal, or make a real gap far too wide: in one of our tests three times the measured one.", "The onsets share the error of HSE06's gap. In our tests on 44 magnetic insulators of 3d metals, HSE06 missed the measured gap, mostly an edge of absorption, by 0.7 eV on average, and was usually too wide.", "Coordinates of k are in the reciprocal axes of the conventional cell.", "The remaining notes are on the crystal's structure and ground state.", "Without a U, the gap in r²SCAN+rVV10 of a compound with moments on an open d shell can be several times too narrow.", "r²SCAN+rVV10 can choose the wrong magnetic order, or give one to a crystal that really has none."], "caution": "The crystal's structure or ground state is in some doubt; see the notes after the results.", "structure": {"cell": {"a": 3.837, "c": 22.955}, "sites": [["Rb", "3a", 0, 0, 0], ["Cr", "3b", 0, 0, 0.5], ["Se", "6c", 0, 0, 0.2244]], "relaxed_in": "r²SCAN+rVV10", "starting_structure": "a calculated one from the Alexandria database"}, "values": {"refractive_index_at_long_wavelengths": 2.67, "electronic_permittivity": 7.11, "refractive_index_at_589_nm": 3.32, "refractive_index_at_589_nm_by_polarisation": {"across c": 3.51, "along c": 2.91}, "birefringence_at_long_wavelengths": 0.276, "birefringence_at_589_nm": 0.598, "abbe_number": null, "onset_of_direct_absorption_at_1_per_μm_eV": 2.13, "onset_above_band_gap_eV": 0.48, "onset_of_direct_absorption_at_10_per_μm_eV": 2.36, "direct_absorption_at_589_nm_per_μm": 0, "efficiency_of_an_ideal_solar_cell_0.5_μm_thick_by_direct_absorption_percent": 14.5}, "ground_state": {"method": "r²SCAN+rVV10", "program": "dft", "energy_above_hull_meV_per_atom": 0, "magnetic_order": "ferromagnetic", "kind_of_order_is_decided_in_this_method": false}, "notes_on_the_results": {"notes": ["Every transition is moved up by 0.56 eV, which makes the least direct gap 2.13 eV, as in HSE06. The band gap in HSE06 is 1.65 eV, and without phonons nothing is absorbed between the two.", "The transition across r²SCAN+rVV10's least direct gap, at a point near k = (0.21, 0.02, 0.74), is weak: its Kane energy 2|p|²/m is 0.76 eV, as a mean over polarisations (0.77 across c and 0.74 along c). The first transition at that point whose mean Kane energy is 1 eV or more lies 0.33 eV higher.", "Up to 9 eV, the mean ε₂, smoothed by 0.1 eV, has peaks of 7.6 at 3.0 eV, 8.1 at 4.6 eV, 5.6 at 6.1 eV and 4.4 at 7.2 eV.", "The mean index rises by 0.3181 from 656 to 486 nm, for an Abbe number of 7.3, which doesn't count, since the crystal absorbs at or near those wavelengths.", "Sunlight (AM1.5G) offers 24.0 mA/cm² above the band gap of 1.65 eV, of which a film 500 nm thick on a mirror, with no reflection at its front, absorbs 11.8 by direct transitions. With only the radiative loss of a perfect absorber with that gap, a film's efficiency would be 14.5%. With so indirect a gap a real film also absorbs with a phonon's help, as silicon does, and could be far more efficient.", "The remaining notes are on the crystal's structure and ground state.", "Only estimates put some other structures of this formula higher, so one may still be lower. They rest partly on a stored DFT result in the DFT code's r²SCAN, shifted by a fit to the scale of the DFT code's r²SCAN+rVV10, and partly on a structure that a learned potential relaxed, and DFT didn't.", "The magnetic order is undecided, since the lowest states are too close to rank with confidence.", "The gap depends on the order: in r²SCAN+rVV10 and on the same k-points, another state, with opposed spins and no net moment, has a gap that is 0.12 eV wider."]}, "run_times": {"this_property": ["HSE06 single point with band energies (4 atoms, 100 k-points, bands at 4 k-points, spin-polarised): 17 s on 16 vCPUs (Intel Xeon).", "PBEsol+U single point (4 atoms, 32 k-points, spin-polarised): 5 s on 4 vCPUs (Intel Xeon).", "HSE06 single point (4 atoms, 100 k-points, spin-polarised): 7 s on 16 vCPUs (Intel Xeon).", "r²SCAN+rVV10 single point with independent-particle optics (4 atoms, 400 k-points, 53 bands, k·p interpolation between the k-points, spin-polarised): 54 s on 4 vCPUs (Intel Xeon).", "r²SCAN+rVV10 single point with independent-particle optics (4 atoms, 400 k-points, 1 k-point for the optics, 13 empty bands, spin-polarised): 47 s on 4 vCPUs (Intel Xeon).", "Together these used 13 vCPU-minutes."]}}